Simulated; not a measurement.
{"material": "amorphous SiO₂/largely crystalline HfO₂ with an oxide layer of 75% Ba and 25% Ca", "family": "dipole layers between amorphous silica and largely crystalline hafnia", "design": {"dopant": "Ca", "codopant": "Ba", "share": 75}, "added_cations_1e14_per_cm2": {"Ba": 5.44, "Ca": 1.81}, "method": "Learned potentials made this structure. NEP89 quenched the two films, and PET-MAD relaxed them, and then, with every mass set to 25 u, melted the middle of the stack at 5000 K, held it at 3200 K for 4.5 ps, cooled it to 1400 K in 9 ps and then to 100 K, and relaxed it. r²SCAN at 500 eV (PAW, Γ point, dipole correction) then relaxed it for up to 12 steps, towards 0.12 eV/Å. Atoms tagged 0 stayed where the potentials put them, and those tagged 2 moved as one body. The undoped stacks' and crystalline oxides' values were calculated beforehand in the DFT code, with the same PAW files. A threshold shift is the vacuum step of a blank, which is the same stack with a layer of HfO₂, less this stack's.", "check_against_measurements": "This method missed its check: for six elements, differences between mean shifts were 0.32 V off, where 0.25 was allowed and predicting no change gives 0.44. That supports a large change's direction, and not its size. The other quantities are unchecked. No measured shift was compared for Ba. No measured shift was compared for Ca.", "limits": "There is no silicon channel, gate metal or fixed charge, and the layer was put at the interface by hand. The potentials have no explicit long-range electrostatics. PET-MAD's energies favour large dipoles more than r²SCAN's do, so it probably exaggerates differences between layers. The slab's free faces can set its gap. The melt's height is fixed by an assumed volume for each oxide, which the added thickness mostly repeats.", "note": "This is one small glass. Its step scatters from glass to glass by 0.6 to 1.2 V, depending on the layer, so only the mean of many is a prediction. A state's shares are as the DFT code divides it among the atoms, and another division would give other shares.", "zero_of_the_shifts": "The blank only adds HfO₂ to HfO₂, which should shift nothing, yet its vacuum step lies 0.26 ± 0.05 V from that of the stack with no layer, for an unknown cause. So the zero of these shifts is unsure by about that much, and those from the blank were mostly more negative than the measured ones.", "threshold_shift_of_all_cells_V": {"mean": -1.33, "standard_error": 0.085, "cells": 128, "mean_from_the_stack_with_no_layer": -1.065}, "r2SCAN": {"vacuum_step_hafnia_less_silica_eV": -1.63, "slab_gap_eV": 3.29, "highest_filled_state_shares": {"O": 0.94, "Si": 0.04, "Hf": 0.0, "Ca": 0.0, "Ba": 0.02}, "lowest_empty_state_shares": {"O": 0.39, "Si": 0.0, "Hf": 0.61, "Ca": 0.0, "Ba": 0.0}, "threshold_shift_V": 0.11, "largest_force_left_eV_per_angstrom": 0.06, "dopants": {"Ba": {"effective_coordination_number": 4.96, "oxygen_bond_angstrom": 2.696, "share_of_its_oxygens_on_Si": 0.62, "share_of_its_oxygens_on_Hf": 0.38}, "Ca": {"effective_coordination_number": 4.47, "oxygen_bond_angstrom": 2.324, "share_of_its_oxygens_on_Si": 0.78, "share_of_its_oxygens_on_Hf": 0.22}}, "Si_O_Si_bridges": 43, "oxygens_on_one_Si": 10, "O_O_bonds": 0}, "structure_from_the_learned_potentials": {"cell_angstrom": [10.5, 10.5, 30.0], "elements": "O Si O Si O O O Si O O Si Si O O Si Si O Si O Si O O O O O O Si O O Si Si O Si O O O O O O O O O Si O Si Si Si Si O O O O O O O O Si Si O O O O Si Si O O Si O O O O Si O O Hf O Hf O O O O O O O Hf Hf O Hf O O O O O O O O O O O Hf O Hf O O O Hf Hf O Hf O Hf O O O O Hf O O O O O Hf Hf Hf O Hf O Hf O O O O O Hf Hf O Hf Hf Hf O Hf O Hf O O Ca O Ba O Ba Ca O Ba Ba Ba O Ba O O O", "tags": "1001101011100111000101100011100111001000000110010111100010001011001111101211211111111112221221112222222121112221222121212221111122212112222111221111111111111111", "positions_angstrom": [[8.753, 1.783, 11.384], [8.084, 5.656, 6.815], [2.458, 1.23, 8.011], [10.482, 8.593, 14.124], [4.188, 6.558, 10.211], [4.621, 7.228, 5.72], [2.22, 2.757, 10.138], [8.967, 0.831, 7.399], [5.436, 6.113, 12.542], [7.054, 8.866, 11.376], [1.914, 1.772, 11.429], [7.81, 8.662, 7.016], [7.625, 8.585, 8.649], [8.352, 6.861, 10.592], [4.275, 5.624, 11.552], [8.069, 8.415, 10.182], [8.011, 5.58, 8.443], [2.859, 3.557, 5.982], [8.404, 7.239, 6.488], [0.272, 4.003, 13.166], [5.014, 1.647, 7.458], [0.455, 5.411, 12.372], [9.361, 8.494, 12.919], [6.356, 9.006, 6.384], [0.539, 3.223, 8.179], [4.599, 8.04, 8.183], [5.796, 3.157, 11.246], [9.467, 4.335, 10.354], [7.07, 7.567, 13.661], [5.016, 5.669, 6.134], [3.93, 6.607, 8.609], [9.358, 9.316, 10.534], [1.198, 7.391, 9.416], [4.528, 4.157, 10.997], [9.648, 1.973, 6.45], [4.716, 5.544, 7.712], [0.955, 0.546, 10.855], [10.43, 6.488, 9.167], [6.643, 5.344, 6.05], [5.637, 10.237, 8.973], [2.336, 6.854, 8.367], [2.965, 3.714, 7.593], [6.07, 1.26, 8.605], [7.165, 4.042, 11.217], [5.417, 7.377, 13.598], [10.417, 3.417, 6.661], [4.815, 8.59, 6.654], [1.557, 6.57, 12.399], [9.85, 0.458, 8.694], [2.97, 5.775, 12.512], [1.308, 7.644, 13.586], [1.078, 2.709, 12.508], [1.654, 7.323, 10.972], [3.967, 4.629, 5.387], [7.546, 1.38, 7.957], [0.984, 8.976, 9.259], [7.776, 8.81, 12.87], [3.644, 0.997, 6.869], [3.87, 9.921, 6.439], [9.304, 4.615, 6.43], [3.217, 1.108, 12.057], [1.226, 3.705, 5.678], [9.063, 5.742, 9.667], [8.63, 3.345, 11.371], [8.76, 9.914, 6.611], [3.258, 1.998, 5.622], [0.034, 10.161, 9.869], [5.709, 2.623, 12.752], [5.836, 2.177, 9.953], [9.156, 3.709, 12.968], [9.894, 7.83, 15.403], [2.073, 2.758, 8.546], [5.087, 9.752, 17.302], [3.222, 9.169, 22.791], [8.272, 3.934, 18.877], [8.395, 7.919, 20.967], [1.47, 8.054, 23.077], [1.479, 7.808, 20.985], [5.172, 2.936, 16.982], [5.06, 2.296, 20.781], [0.455, 10.106, 14.323], [8.401, 2.703, 20.961], [6.877, 2.26, 18.737], [4.98, 7.378, 20.826], [2.941, 1.074, 20.498], [3.029, 6.638, 20.282], [4.675, 0.809, 15.257], [10.22, 0.141, 24.18], [8.469, 4.239, 24.606], [4.968, 4.238, 24.613], [3.57, 4.739, 19.693], [8.472, 1.433, 24.555], [1.472, 9.493, 24.603], [3.42, 7.553, 18.619], [8.334, 4.774, 17.157], [1.13, 5.679, 19.577], [10.219, 9.169, 22.79], [8.468, 9.491, 24.605], [4.969, 6.682, 24.556], [3.221, 5.389, 24.182], [10.217, 1.392, 22.595], [3.222, 0.138, 24.182], [1.467, 6.683, 24.548], [10.22, 3.07, 18.967], [1.466, 1.434, 24.552], [10.269, 1.648, 20.475], [10.218, 6.958, 20.345], [1.513, 2.754, 20.99], [6.72, 0.139, 24.182], [3.222, 3.919, 22.791], [8.468, 2.803, 23.08], [7.446, 1.798, 15.358], [6.716, 3.92, 22.792], [3.222, 1.392, 22.6], [4.97, 9.49, 24.609], [1.759, 3.81, 19.048], [6.714, 6.643, 22.6], [2.031, 4.114, 17.2], [6.717, 9.17, 22.79], [7.718, 10.127, 17.381], [10.219, 6.641, 22.595], [8.468, 8.054, 23.079], [6.718, 5.388, 24.184], [4.938, 8.839, 19.014], [3.861, 9.955, 20.182], [8.242, 9.26, 19.045], [9.77, 7.96, 18.708], [4.954, 3.366, 18.931], [1.472, 4.241, 24.605], [3.221, 6.642, 22.598], [4.973, 1.433, 24.558], [6.459, 9.968, 19.952], [8.471, 6.68, 24.549], [6.159, 1.068, 16.607], [6.875, 6.501, 20.449], [10.221, 3.917, 22.79], [4.97, 8.052, 23.081], [1.471, 2.803, 23.078], [10.221, 5.389, 24.179], [8.746, 5.498, 20.093], [6.907, 1.281, 20.528], [4.641, 8.7, 13.089], [4.969, 2.802, 23.082], [6.718, 1.394, 22.598], [3.183, 2.241, 18.885], [5.36, 0.524, 13.199], [1.166, 0.368, 20.013], [2.994, 2.896, 15.247], [7.441, 10.157, 13.633], [0.2, 5.803, 16.623], [9.158, 1.081, 13.629], [6.362, 4.78, 19.486], [3.311, 9.062, 15.49], [7.408, 7.783, 16.226], [3.917, 9.531, 10.451], [5.032, 6.989, 15.103], [6.975, 4.088, 14.707], [8.812, 0.316, 20.145], [0.665, 4.094, 14.689], [6.772, 7.668, 18.814]]}, "structure_after_r2SCAN": {"cell_angstrom": [10.5, 10.5, 30.0], "elements": "O Si O Si O O O Si O O Si Si O O Si Si O Si O Si O O O O O O Si O O Si Si O Si O O O O O O O O O Si O Si Si Si Si O O O O O O O O Si Si O O O O Si Si O O Si O O O O Si O O Hf O Hf O O O O O O O Hf Hf O Hf O O O O O O O O O O O Hf O Hf O O O Hf Hf O Hf O Hf O O O O Hf O O O O O Hf Hf Hf O Hf O Hf O O O O O Hf Hf O Hf Hf Hf O Hf O Hf O O Ca O Ba O Ba Ca O Ba Ba Ba O Ba O O O", "tags": "1001101011100111000101100011100111001000000110010111100010001011001111101211211111111112221221112222222121112221222121212221111122212112222111221111111111111111", "positions_angstrom": [[8.721, 1.798, 11.422], [8.084, 5.656, 6.815], [2.458, 1.23, 8.011], [10.485, 8.639, 14.101], [4.193, 6.552, 10.211], [4.621, 7.228, 5.72], [2.232, 2.761, 10.134], [8.967, 0.831, 7.399], [5.429, 6.086, 12.552], [7.051, 8.876, 11.381], [1.907, 1.779, 11.42], [7.81, 8.662, 7.016], [7.625, 8.585, 8.649], [8.348, 6.867, 10.596], [4.267, 5.619, 11.55], [8.063, 8.422, 10.186], [8.011, 5.58, 8.443], [2.859, 3.557, 5.982], [8.404, 7.239, 6.488], [0.282, 4.026, 13.152], [5.014, 1.647, 7.458], [0.444, 5.453, 12.381], [9.344, 8.489, 12.921], [6.356, 9.006, 6.384], [0.539, 3.223, 8.179], [4.599, 8.04, 8.183], [5.785, 3.15, 11.251], [9.444, 4.34, 10.361], [7.057, 7.55, 13.652], [5.016, 5.669, 6.134], [3.93, 6.607, 8.609], [9.356, 9.318, 10.537], [1.197, 7.392, 9.413], [4.508, 4.145, 11.012], [9.648, 1.973, 6.45], [4.716, 5.544, 7.712], [0.946, 0.558, 10.846], [10.43, 6.488, 9.167], [6.643, 5.344, 6.05], [5.637, 10.237, 8.973], [2.336, 6.854, 8.367], [2.965, 3.714, 7.593], [6.07, 1.26, 8.605], [7.145, 4.052, 11.265], [5.404, 7.356, 13.602], [10.417, 3.417, 6.661], [4.815, 8.59, 6.654], [1.558, 6.601, 12.397], [9.85, 0.458, 8.694], [2.962, 5.79, 12.511], [1.322, 7.693, 13.572], [1.08, 2.747, 12.471], [1.665, 7.335, 10.964], [3.967, 4.629, 5.387], [7.546, 1.38, 7.957], [0.984, 8.976, 9.259], [7.759, 8.808, 12.88], [3.644, 0.997, 6.869], [3.87, 9.921, 6.439], [9.304, 4.615, 6.43], [3.201, 1.106, 12.053], [1.226, 3.705, 5.678], [9.057, 5.749, 9.67], [8.617, 3.36, 11.396], [8.76, 9.914, 6.611], [3.258, 1.998, 5.622], [0.031, 10.16, 9.868], [5.687, 2.606, 12.752], [5.848, 2.189, 9.948], [9.165, 3.74, 12.974], [9.924, 7.882, 15.395], [2.073, 2.758, 8.546], [5.143, 9.781, 17.268], [3.244, 9.246, 22.721], [8.3, 4.005, 18.804], [8.428, 7.986, 20.902], [1.492, 8.131, 23.007], [1.504, 7.87, 20.916], [5.202, 2.979, 16.909], [5.09, 2.381, 20.706], [0.42, 10.161, 14.279], [8.425, 2.779, 20.896], [6.91, 2.325, 18.664], [5.007, 7.449, 20.764], [2.968, 1.157, 20.434], [3.054, 6.706, 20.206], [4.723, 0.81, 15.221], [10.242, 0.218, 24.11], [8.491, 4.316, 24.536], [4.99, 4.315, 24.543], [3.602, 4.815, 19.614], [8.494, 1.51, 24.485], [1.494, 9.57, 24.533], [3.451, 7.635, 18.553], [8.362, 4.874, 17.102], [1.164, 5.753, 19.488], [10.241, 9.246, 22.72], [8.49, 9.568, 24.536], [4.991, 6.758, 24.486], [3.243, 5.466, 24.112], [10.239, 1.468, 22.525], [3.244, 0.215, 24.112], [1.489, 6.76, 24.478], [10.249, 3.144, 18.89], [1.488, 1.511, 24.482], [10.296, 1.731, 20.403], [10.251, 7.019, 20.271], [1.535, 2.842, 20.922], [6.742, 0.216, 24.112], [3.244, 3.996, 22.721], [8.49, 2.88, 23.01], [7.491, 1.874, 15.334], [6.738, 3.997, 22.722], [3.244, 1.469, 22.53], [4.992, 9.567, 24.539], [1.796, 3.882, 18.969], [6.736, 6.72, 22.53], [2.1, 4.185, 17.135], [6.739, 9.247, 22.72], [7.764, 10.169, 17.318], [10.241, 6.718, 22.525], [8.49, 8.131, 23.009], [6.74, 5.465, 24.114], [4.99, 8.897, 18.984], [3.915, 10.06, 20.11], [8.288, 9.327, 18.984], [9.803, 8.013, 18.634], [4.981, 3.439, 18.856], [1.494, 4.318, 24.535], [3.243, 6.719, 22.528], [4.995, 1.51, 24.488], [6.51, 10.031, 19.903], [8.493, 6.757, 24.48], [6.207, 1.108, 16.553], [6.914, 6.558, 20.387], [10.243, 3.994, 22.72], [4.992, 8.129, 23.011], [1.493, 2.88, 23.008], [10.243, 5.466, 24.109], [8.774, 5.56, 20.032], [6.935, 1.354, 20.457], [4.619, 8.669, 13.093], [4.991, 2.879, 23.012], [6.74, 1.471, 22.528], [3.21, 2.305, 18.811], [5.333, 0.498, 13.157], [1.196, 0.444, 19.973], [2.999, 2.848, 15.2], [7.41, 10.142, 13.664], [0.264, 5.851, 16.556], [9.107, 1.109, 13.666], [6.392, 4.848, 19.414], [3.337, 9.037, 15.548], [7.446, 7.773, 16.211], [3.893, 9.519, 10.444], [5.03, 6.953, 15.106], [6.92, 4.152, 14.637], [8.843, 0.404, 20.059], [0.703, 4.103, 14.667], [6.816, 7.725, 18.766]]}, "run_times": ["melt and quench of 2 cells with the learned potential PET-MAD, 64 runs (160 atoms): 2,040 to 4,809 s each on 4 vCPUs (AMD EPYC, Intel Xeon).", "r²SCAN relaxation, 128 runs (160 atoms): 93 to 1,182 s each on 16 vCPUs (AMD EPYC, Intel Xeon).", "HSE06 single point, 4 runs (160 atoms): 399 to 710 s each on 16 vCPUs (AMD EPYC, Intel Xeon)."]}